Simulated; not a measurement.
{"formula": "Ti5Rh6Ga", "space_group": "Immm", "property": "orbital make-up of the electronic states", "method": {"name": "r²SCAN, with Löwdin's projections of the states", "program": "our DFT code", "known_error": "In our tests on 61 crystals, our DFT code and VASP agreed within 0.05 eV on a centre and 1 point on a share nine times in ten, but another choice of orbitals often changes a share by 10 to 60% of itself, and typically moves a centre by 0.1 eV, or by 0.3 for an early metal's d and 0.7 for a metal's p."}, "notes": ["Our DFT code projects the states on free atoms' orbitals, made orthogonal by Löwdin's method, and our own script averages over energy, so counts and shares are approximate.", "A shell's centre is the mean energy of the middle 80% of its filled states, over all its element's atoms, and its marks are the means around their 10% and 90% points. Its count includes its share of the bonds, so a formally empty shell has one too.", "Energies are from the Fermi level, and states are counted down to −12 eV, or −17 for Ti 3d, Ga 4s and Ga 4p. A shell may have gaps between its marks, so its centre is a mean and needn't be a level. Weight in a distant band can pull a mark far out, and the centre too.", "Densities of states are of both spins, and are converged to about 5%, except beside narrow peaks and in dips. Those at the Fermi level are averaged over about 0.1 eV, so beside a steep edge they take in its tail.", "The rest of the states lies in shells that aren't named, such as most elements' outer s, or in no orbital, as between the atoms. Most metals' empty p shells aren't projected on, so their neighbours' counts and shares take in part of that weight.", "The remaining notes are on the crystal's structure and ground state.", "r²SCAN can give a metal moments that are too large, or that the real one lacks, and can choose the wrong order."], "caution": "The crystal's structure or ground state is in some doubt; see the notes after the results.", "structure": {"cell": {"a": 4.157, "b": 6.779, "c": 12.353}, "sites": [["Ti", "2a", 0, 0, 0], ["Ti", "4i", 0, 0, 0.3282], ["Ti", "4j", 0.5, 0, 0.1531], ["Rh", "4h", 0, 0.2292, 0.5], ["Rh", "8l", 0, 0.2628, 0.1684], ["Ga", "2d", 0.5, 0, 0.5]], "relaxed_in": "r²SCAN", "starting_structure": "a calculated one from the Alexandria database"}, "values": {"filled_shells": {"Ti 3d": {"electrons_per_atom": 2.7, "centre_eV": -2.45, "lower_mark_eV": -4.7, "upper_mark_eV": -0.3}, "Rh 4d": {"electrons_per_atom": 8.3, "centre_eV": -3.23, "lower_mark_eV": -4.8, "upper_mark_eV": -1.6}, "Ga 4s": {"electrons_per_atom": 1.2, "centre_eV": -7.56, "lower_mark_eV": -8.8, "upper_mark_eV": -1.9}, "Ga 4p": {"electrons_per_atom": 2.4, "centre_eV": -3.84, "lower_mark_eV": -5.8, "upper_mark_eV": -0.7}}, "states_at_the_fermi_level_per_eV_per_atom": 0.66, "mean_states_per_eV_per_atom_in_ranges_from_the_fermi_level": {"−1.5 to 0 eV": 0.58, "−0.3 to 0 eV": 0.66, "0 to 0.3 eV": 0.59, "0 to 1.5 eV": 1.1}, "shares_at_the_fermi_level_percent": {"Ti 3d": 60, "Rh 4d": 22, "Ga 4p": 5, "Ga 4s": 1, "the rest": 12}, "states_at_the_fermi_level_per_eV_per_atom_of_its_element": {"Ti 3d": 0.94, "Rh 4d": 0.29, "Ga 4s": 0.064, "Ga 4p": 0.41}}, "ground_state": {"method": "r²SCAN", "program": "our DFT code", "energy_above_hull_meV_per_atom": 20, "magnetic_order": "antiferromagnetic", "kind_of_order_is_decided_in_this_method": false}, "notes_on_the_results": {"notes": ["Within 1.5 eV of the Fermi level the density of states, per eV and atom and averaged over about 0.1 eV, is highest (1.47) at +1.20 eV. Within 1.5 eV of the Fermi level it is lowest (0.35) at −1.10 eV.", "The remaining notes are on the crystal's structure and ground state.", "The magnetic order is undecided, since the lowest states are too close to rank with confidence."]}, "run_times": {"this_property": ["Our DFT code, r²SCAN single point with density of states (24 atoms, 162 k-points, 960-point k-mesh for the density of states, spin-polarised): 3.8 min on 16 vCPUs (AMD EPYC)."]}}